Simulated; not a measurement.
{"formula": "Ti2Co2Pt", "space_group": "P4/mbm", "property": "magnetic ordering temperature, exchange couplings and magnons", "method": {"name": "r²SCAN linear response, with a classical Monte Carlo", "program": "The DFT code and UppASD 6.0.2"}, "notes": ["The spins are turned slightly, with all the electrons free to relax, and the energy is mapped on E = −Σ J e·e over pairs of unit vectors, so a positive J favours parallel spins.", "The Curie–Weiss temperature is much rougher than an ordering temperature, and can have the wrong sign where couplings compete.", "A coupling's neighbours are the number of such pairs that an atom of its first site has, on average.", "The values leave out spin–orbit coupling.", "The remaining notes are on the crystal's structure and ground state.", "r²SCAN puts the magnetic metals Cr, Fe and Co too low in energy beside many of their compounds, so one that has been made can seem unstable, most of all where that element is among its competing phases.", "r²SCAN can give a metal moments that are too large, or that the real one lacks, and can choose the wrong order."], "caution": "Some of these results are doubtful; see the notes after them.", "structure": {"cell": {"a": 6.752, "c": 2.948}, "sites": [["Ti", "4g", 0.1801, 0.6801, 0], ["Co", "4h", 0.3793, 0.8793, 0.5], ["Pt", "2b", 0, 0, 0.5]], "relaxed_in": "r²SCAN", "starting_structure": "a calculated one from the Alexandria database"}, "values": {"neel_temperature_K": 352, "mean_field_temperature_K": 652, "curie_weiss_temperature_K": 535, "model_keeps_the_order": true, "magnon_bandwidth_meV": 1150, "fastest_magnon_speed_km_per_s": 100, "mean_spins_with_what_they_induce_μB": {"Co": 0.55}, "chief_couplings": [{"pair": "Co–Co", "distance_Å": 2.31, "neighbours": 1, "spins": "parallel", "J_meV": 89.0}, {"pair": "Co–Co", "distance_Å": 2.95, "neighbours": 2, "spins": "parallel", "J_meV": 25.0}, {"pair": "Co–Co", "distance_Å": 3.74, "neighbours": 2, "spins": "parallel", "J_meV": -8.4}, {"pair": "Co–Co", "distance_Å": 3.8, "neighbours": 4, "spins": "opposed", "J_meV": 0.42}, {"pair": "Co–Co", "distance_Å": 4.81, "neighbours": 8, "spins": "opposed", "J_meV": -1.6}, {"pair": "Co–Co", "distance_Å": 5.37, "neighbours": 2, "spins": "parallel", "J_meV": 2.6}, {"pair": "Co–Co", "distance_Å": 5.9, "neighbours": 2, "spins": "parallel", "J_meV": 11.0}]}, "ground_state": {"method": "r²SCAN", "program": "dft", "energy_above_hull_meV_per_atom": 77, "magnetic_order": "antiferromagnetic"}, "notes_on_the_results": {"notes": ["In this calculation it is a metal.", "All of one atom's couplings add up to: Co +169 meV. In such a sum each counts as positive where it favours this order. The model fades them out between 12 and 24 Å, and each sum is of the faded ones, though the chief couplings are given whole. In the model, parallel spins lie 15 meV per spin above this order, with the structure held.", "In the model this order is stable against every small turn, so no spiral, canting or other order lies lower.", "Moments this small change their size as they turn, which the model leaves out, so the temperatures may be wrong by a factor of two or more.", "The magnons are from linear spin-wave theory without anisotropy. The long waves' speed in the slowest direction couldn't be settled. The higher magnons would be broadened by the electrons' spin flips. The model holds these small moments at a fixed size, so its magnons may be far off.", "The response is on a k-mesh of 768 points, with a smearing of 0.1 eV.", "A metal's distant couplings converge slowly. In our test on 142 metals of up to 16 atoms, by the force theorem, a k-mesh 1.5 times as fine, with the couplings faded out by 36 Å, changed the mean-field temperature by a median 1%. It changed those stiffnesses and magnon speeds that we would give as values by a median 3%, and one in ten by over 14%, and it reversed the order's stability against small turns in 9 of the metals."]}, "run_times": {"this_property": ["r²SCAN single point (10 atoms, 108 k-points, spin-polarised, light settings): 12 s on 4 vCPUs (AMD EPYC).", "r²SCAN single point with exchange couplings (10 atoms, 768 k-points, spin-polarised): 12 min on 16 vCPUs (Intel Xeon).", "UppASD, classical Heisenberg Monte Carlo temperature scan with the model's ground state and spin waves (4 spins and 3,442 couplings per cell, supercells of some thousands of spins): 5.8 min on 4 vCPUs (AMD EPYC).", "Together these used 3.5 vCPU-hours."]}}